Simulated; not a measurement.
{"fragment": "OOH", "formula": "HO2", "face": "Mo(110)", "about": "Part of a network of reactions for the thermal atomic layer deposition of Mo on itself. The slab was cut from the crystal at rev-vdW-DF2's lattice (a = 3.149 Å), and is 6.7 Å thick, with its lowest 50% of atoms held. In rev-vdW-DF2's tests of this slab with Cl, CO and an adatom, a finer k-mesh than the energies' moved an energy of adsorption by up to 0.03 eV (1.5%), a wider cell (where the site was the same) by 0.02 eV (0.8%), and more held layers by 0.02 eV (0.9%), where the percentages are of those energies' mean size. ", "method": "Plane-wave PAW DFT. rev-vdW-DF2 made the structures and vibrations, from starts that learned potentials proposed, and r²SCAN+rVV10, optB88-vdW and RPBE are single points on those structures. optB88-vdW is close kin to rev-vdW-DF2, so their agreement shows little, and RPBE has no dispersion, so it binds large fragments too weakly. A star marks what is adsorbed. Each fragment is alone in its cell on a clean face, where a film that grows is crowded and rough. Energies are electronic, with no zero-point energy unless they say so. The slab is Mo64, with its lowest 32 atoms held, in a cell of 1.12 nm² by 22.5 Å, with a dipole correction. Its k-mesh is 2×2 shifted for structures and 3×3 for energies, which are extrapolated from a Gaussian smearing of 0.2 eV. Each energy had a search for lower electronic states. rev-vdW-DF2's also tested for a magnet, and the other methods have spin only where it found one. Free molecules and solids were relaxed in rev-vdW-DF2 too, in cells and meshes of their own, and each method has one cutoff for them and the slab. Atoms count as bonded within 1.22 times the sum of their covalent radii plus 0.1 Å, and hollows of different stacking aren't told apart. Wavenumbers are with the slab held still, so by the reduced mass the stretch of a bond to one of its atoms is too low, by up to about half where that atom is much the lighter.", "search": "The learned potential PET-MAD relaxed 40 starts, which were made by docking it at random sites. Another learned potential relaxed 48 more starts. DFT relaxed 2 of the proposed structures.", "known_errors": ["Against 9 binding energies of H, O and small molecules on Ru, Rh and Ir, derived from measurements, the mean absolute error was 0.33 eV (29% of the mean size) in rev-vdW-DF2, 0.49 (43%) in r²SCAN+rVV10, 0.33 (29%) in optB88-vdW and 0.29 (25%) in RPBE. In rev-vdW-DF2, all of them were too strong. RPBE's error is mostly that of NH₃ and two alkanes, which it binds too weakly or not at all. In rev-vdW-DF2, 7 differences between them of over 0.2 eV (0.61 on average) were 25% off, and 100% had the right sign. So rev-vdW-DF2 missed our pass mark (0.2 eV and 25%, with differences under 50% off and 85% right in sign). Trends between faces are barely tested. No measured case had a halogen, a precursor or a large ligand, or was on Mo or a compound.", "A random 75 early fragments were searched again, about three times as hard and from another seed. In rev-vdW-DF2 that found a state over 0.1 eV lower (3% of a mean formation energy) in 6 of them, by at most 0.8 eV. The larger ones among them had had about 50 to 65 starts on PET-MAD, where later ones have 112."], "first_starts_that_became_something_else_on_PET-MAD": {"OH* + O*": 40}, "outcome": "No minimum was found in which it stays whole. In rev-vdW-DF2 the lowest of its starts relaxed to OH* + O*.", "run_times": ["a search for a fragment's poses with the learned potential PET-MAD (67 atoms): 119 s on 16 vCPUs (AMD EPYC).", "relaxations with a learned potential, and not DFT (67 atoms): 8 s on one shared H100.", "rev-vdW-DF2 relaxation of a slab, 3 runs (64 to 67 atoms): 29 to 136 s each on 16 vCPUs (AMD EPYC).", "rev-vdW-DF2 single point on a slab, with a search for lower electronic states, 2 runs (64 atoms): 19 to 242 s each on 16 vCPUs (AMD EPYC).", "r²SCAN+rVV10 single point on a slab, with a search for lower electronic states (64 atoms): 123 s on 16 vCPUs (AMD EPYC).", "optB88-vdW single point on a slab, with a search for lower electronic states (64 atoms): 37 s on 16 vCPUs (AMD EPYC).", "RPBE single point on a slab, with a search for lower electronic states (64 atoms): 32 s on 16 vCPUs (AMD EPYC)."]}